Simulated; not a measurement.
{"formula": "Na2CeSnSe4", "space_group": "P2/m", "property": "Mössbauer parameters", "of": {"nucleus": "119Sn"}, "method": {"name": "r²SCAN+rVV10", "program": "dft", "known_error": "In our tests its isomer shifts missed 27 measured ones by 0.12 mm/s on average, and its splittings were typically a quarter off, and too large for tin(II)."}, "notes": ["The parameters are for atoms at rest. Velocities are for the γ ray of 23.87 keV. The splitting has the sign of eQVzz, for the excited level's tabulated quadrupole moment Q of −132 mb (Stone, IAEA, INDC(NDS)-0833, 2021).", "The hyperfine field rests on the calculated magnetic order, leaves out its orbital and dipolar parts, and isn't given as a value. At Sb in Pd₂MnSb it was 15% too large (Phys. Rev. C 13, OSTI 7362589).", "The isomer shift is against CaSnO₃ or SnO₂, from the density at the nucleus by a straight line that is fitted to the measured shifts of 27 sites. How well it ranks similar crystals hasn't been tested.", "Spin–orbit coupling is left out, which can move the gradients at and beside Ce and Sn. In our tests it moved some heavy elements' by next to nothing, and Bi's in Bi₂Se₃ by over half.", "The gradients are those of the magnetic state, whose order, uneven filling of the orbitals or slight distortion can give a site a gradient or an asymmetry that the structure's symmetry forbids.", "Where the asymmetry is near 1, the signs and Vzz's axis say little.", "The remaining notes are on the crystal's structure and ground state.", "r²SCAN leaves the 4f electron of trivalent Ce at the Fermi level, which can make an insulator a metal. A partly filled 4f shell has several states in r²SCAN, and a calculation can end in one that is up to 0.1 eV per atom above the lowest.", "r²SCAN+rVV10 can give a metal moments that are too large, or that the real one lacks, and can choose the wrong order."], "caution": "The crystal's structure or ground state is in some doubt; see the notes after the results.", "values": {"sites": {"Sn": {"isomer_shift_mm_per_s": 3.07, "quadrupole_splitting_mm_per_s": 0.09, "Vzz_1e21_V_per_m2": 0.94, "asymmetry": 0.97, "contact_hyperfine_field_T": null}}}, "structure": {"cell": {"a": 7.273, "b": 4.171, "c": 7.288, "beta": 109.19}, "sites": [["Na", "1a", 0, 0, 0], ["Na", "1f", 0, 0.5, 0.5], ["Ce", "1e", 0.5, 0.5, 0], ["Sn", "1g", 0.5, 0, 0.5], ["Se", "2m", 0.2625, 0, 0.7498], ["Se", "2n", 0.2639, 0.5, 0.2569]], "relaxed_in": "r²SCAN+rVV10", "starting_structure": "a calculated one from the Alexandria database"}, "ground_state": {"method": "r²SCAN+rVV10", "program": "dft", "energy_above_hull_meV_per_atom": 30, "magnetic_order": "ferromagnetic", "kind_of_order_is_decided_in_this_method": false}, "notes_on_the_results": {"notes": ["At Sn the asymmetry is so near 1 that the quadrupole splitting and Vzz have no sign.", "At Sn the calculation gives a contact hyperfine field of +14.1 T, counted as positive along the crystal's net spin moment.", "By Löwdin's projections, Sn's valence shell holds 1.69 s and 1.80 p electrons, of which the p orbital along the axis of Vzz holds 0.59 electrons, and the two across it 0.60 each on average. These counts move charge from anions to cations, so they compare only between sites with like neighbours, and to about 0.03 electron. In our tests an imbalance of under 0.2 electron followed the gradient poorly. In a few test crystals an s electron was worth about +3.6 mm/s of shift, and a p electron −0.4.", "The remaining notes are on the crystal's structure and ground state.", "The magnetic order is undecided, since the lowest states are too close to rank with confidence."]}, "run_times": {"this_property": ["r²SCAN+rVV10 single point with electric field gradients, 2 runs (8 atoms, spin-polarised): 2.2 min (972 k-points) and 7.9 min (1,936 k-points) on 16 vCPUs (Intel Xeon).", "r²SCAN+rVV10 single point (8 atoms, 432 k-points, spin-polarised): 7.5 min on 16 vCPUs (Intel Xeon).", "Together these used 4.7 vCPU-hours."]}}